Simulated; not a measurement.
{"formula": "Tb2Ti2O7", "space_group": "Fd-3m", "property": "Bader charges", "method": {"name": "r²SCAN, with Bader's analysis of the density", "program": "our DFT code", "known_error": "In our tests on ten compounds of lanthanides with 4f in the core, our DFT code's charge on the lanthanide was 0.03 to 0.08 e higher than VASP's, and no other element's differed by more."}, "notes": ["Sites are numbered by element in the order of the structure's list, and are given only where an element's atoms differ by 0.05 e or more.", "A Bader charge is not an oxidation state: in a salt it's usually smaller, and in an alloy it also counts how the atoms share the space.", "Our own script averages the atoms' charges, and gives any maximum of the density on a bond between two like atoms of a non-metal or metalloid to those atoms.", "The remaining notes are on the crystal's structure and ground state.", "A real form can lie above another if it is made at high pressure or temperature. DFT can also misrank two forms, as r²SCAN puts rutile above anatase, and hcp Co above bcc.", "Tb is calculated as trivalent, with its 4f electrons held in the core, so their moment and levels are left out. Its PAW file is pslibrary's, regenerated with an added f projector that was set by agreement with VASP.", "Tb's filled 4f level can really lie above the anions' bands, and narrow the gap greatly.", "The gap in r²SCAN is usually too narrow, unless a real 4f level lies inside it."], "values": {"mean_charges_e": {"Tb": 2.22, "Ti": 2.38, "O": -1.32}, "charges_of_unlike_sites_e": {"O1": -1.42, "O2": -1.3}, "mean_basin_volumes_Å3": {"Tb": 13.5, "Ti": 6.8, "O": 12.7}}, "structure": {"origin_choice": 2, "cell": {"a": 10.119}, "sites": [["Tb", "16c", 0, 0, 0], ["Ti", "16d", 0.5, 0.5, 0.5], ["O", "8a", 0.125, 0.125, 0.125], ["O", "48f", 0.4208, 0.125, 0.125]], "relaxed_in": "r²SCAN", "starting_structure": "a calculated one from the Materials Project"}, "ground_state": {"method": "r²SCAN", "program": "our DFT code", "energy_above_hull_meV_per_atom": 16, "magnetic_order_without_4f_moments": "none"}, "notes_on_the_results": {"notes": ["The remaining notes are on the crystal's structure and ground state.", "The crystal lies 16 meV per atom above another structure of this formula, one from the Materials Project in space group P2_1."]}, "run_times": {"this_property": ["Our DFT code, r²SCAN single point with Bader charges (22 atoms, 6×6×6 k-mesh): 26 s on 4 vCPUs (AMD EPYC)."]}}